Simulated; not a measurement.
{"formula": "Pt2Sc2O7", "space_group": "Fd-3m", "property": "core-level binding energy in X-ray photoemission", "of": {"line": "Sc 2p3/2"}, "method": {"name": "HSE06 without the valence electrons' spin–orbit coupling, with a core electron taken out of one atom in a supercell of 88 atoms, and the valence electrons relaxed (ΔSCF)", "program": "dft", "known_error": "In our tests without moments, this calculation in HSE06 missed 25 measured lines of B to Ti by 0.45 eV on average, mostly on the low side."}, "notes": ["The hole leaves the supercell charged. The DFT code adds 0.31 eV for its periodic images, with the electrons' permittivity of 6.7 that it gives in r²SCAN.", "Counted from the valence band's top, an energy tells as much of that top as of the atom's charge, and a spectrum that is counted from the Fermi level would lie higher.", "The energies are the calculation's own, with no measured line to set their scale. In the supercell, the DFT code's search for a lower state of the electrons was off. Satellites, vibrations and surfaces are left out.", "The remaining notes are on the crystal's structure and ground state.", "In our tests on compounds of Rh, Ir, Pd, Pt or Au with oxygen or a halogen, the gap in r²SCAN was typically 30 to 50% narrower than HSE06's, which may itself be too wide."], "structure": {"origin_choice": 2, "cell": {"a": 9.86}, "sites": [["Pt", "16c", 0, 0, 0], ["Sc", "16d", 0.5, 0.5, 0.5], ["O", "8b", 0.375, 0.375, 0.375], ["O", "48f", 0.3486, 0.125, 0.125]], "relaxed_in": "r²SCAN", "starting_structure": "a calculated one from the Materials Project"}, "values": {"binding_energy_from_the_valence_band_top_eV": 398.93, "counted_from": "the valence band's top"}, "ground_state": {"method": "r²SCAN", "program": "dft", "energy_above_hull_meV_per_atom": 0, "magnetic_order": "none"}, "notes_on_the_results": {"notes": ["The same calculation in plain r²SCAN gives 401.99 eV. Part of that difference is the core's own, and alike in all of the element's crystals."]}, "run_times": {"this_property": ["HSE06 single point (22 atoms, 16 k-points): 14 s on 16 vCPUs (AMD EPYC).", "r²SCAN DFPT permittivity and Born charges with their ground state (22 atoms, 5×5×5 k-mesh, further k-points of its own for the field's response): 16 s on 16 vCPUs (AMD EPYC).", "pydefect, image-charge correction: 2 s on 4 vCPUs (AMD EPYC).", "HSE06 ΔSCF core-level binding energy from a ground state and a spin-polarised core-hole run (88 atoms, 4 k-points): 19 min on 16 vCPUs (AMD EPYC).", "r²SCAN single point (22 atoms, 16 k-points): 8 s on 4 vCPUs (AMD EPYC).", "r²SCAN ΔSCF core-level binding energy from a ground state and a spin-polarised core-hole run (88 atoms, 4 k-points): 58 s on 16 vCPUs (AMD EPYC).", "Together these used 5.4 vCPU-hours."]}}